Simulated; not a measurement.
{"formula": "CsRbSnI4", "space_group": "I4mm", "property": "refractive index and optical absorption", "method": {"name": "r²SCAN+rVV10 by independent particles, moved to HSE06's gap, without excitons, local fields, phonons or spin–orbit coupling", "program": "dft", "known_error": "In our tests on 54 crystals with direct gaps over 1.2 eV, it missed the refractive index measured below the gap by 3% on average, while Abbe numbers were about a quarter too high, and absorption near the edge was often only half the measured."}, "notes": ["If p, d or f levels of I form a band edge, spin–orbit coupling mixes them, which can shrink the spread between polarisations.", "The onsets share the error of HSE06's gap. In our tests on 31 oxides and halides of Zn, Cd, Ga, In, Ge, Sn or Sb, HSE06's gap was nearly always narrower than the measured one, by 0.55 eV on average.", "If this is a halide perovskite, its gap with the coupling is far too narrow: in our tests by 0.5 eV with germanium, and in static cubic cells by 1.1 to 2.1 with tin and 1.5 with lead.", "Coordinates of k are in the reciprocal axes of the conventional cell.", "The remaining notes are on the crystal's structure and ground state.", "With spin–orbit coupling a gap in r²SCAN+rVV10 is usually too narrow, so it needn't be nearer the real one than the gap without."], "caution": "Some of these results are doubtful; see the notes after them.", "structure": {"cell": {"a": 6.091, "c": 18.753}, "sites": [["Cs", "2a", 0, 0, 0], ["Rb", "2a", 0, 0, 0.2733], ["Sn", "2a", 0, 0, 0.6367], ["I", "2a", 0, 0, 0.4668], ["I", "2a", 0, 0, 0.8025], ["I", "4b", 0, 0.5, 0.1401]], "relaxed_in": "r²SCAN+rVV10", "starting_structure": "a calculated one from the Alexandria database"}, "values": {"refractive_index_at_long_wavelengths": 2.38, "electronic_permittivity": 5.67, "refractive_index_at_589_nm": 2.42, "refractive_index_at_589_nm_by_polarisation": {"across c": 2.56, "along c": 2.21}, "birefringence_at_long_wavelengths": 0.472, "birefringence_at_589_nm": 0.354, "abbe_number": null, "onset_of_direct_absorption_at_1_per_μm_eV": 1.17, "onset_above_band_gap_eV": 0.0, "onset_of_direct_absorption_at_10_per_μm_eV": 1.79, "direct_absorption_at_589_nm_per_μm": 13, "efficiency_of_an_ideal_solar_cell_0.5_μm_thick_by_direct_absorption_percent": 33.3}, "ground_state": {"method": "r²SCAN+rVV10", "program": "dft", "energy_above_hull_meV_per_atom": 49, "magnetic_order": "none"}, "notes_on_the_results": {"notes": ["Every transition is moved up by 0.23 eV, which makes the least direct gap 1.17 eV, as in HSE06. That is also its band gap.", "The transition across r²SCAN+rVV10's least direct gap, at the zone-boundary point k = (0.5, 0.5, 0), is allowed: its Kane energy 2|p|²/m is 4.30 eV, as a mean over polarisations (6.5 across c and 0.00 along c). Another strong transition lies only 0.07 eV higher, and isn't counted.", "Some polarisation reaches 1 per μm at 1.17 eV, and at 2.59 eV all of them do, a spread of 1.41 eV. By axis, it is first reached at 1.17 eV across c and 2.59 eV along c.", "Up to 8 eV, the mean ε₂, smoothed by 0.1 eV, has 6 peaks, of which the lowest in energy and the most prominent are 3.1 at 1.4 eV, 5.1 at 2.5 eV, 4.0 at 4.6 eV and 4.7 at 6.6 eV.", "Light of 589 nm lies above the direct gap, so the index there is the real part of a complex one, which we haven't tested and which can change fast with the wavelength. The mean index doesn't rise from 656 nm to 486, where it is 2.40 and 1.83, so it has no Abbe number.", "Sunlight (AM1.5G) offers 41.3 mA/cm² above the band gap of 1.17 eV, of which a film 500 nm thick on a mirror, with no reflection at its front, absorbs 41.1. With only the radiative loss of a perfect absorber with that gap, a film's efficiency would be 33.3%.", "Spin–orbit coupling, which is left out, narrows the least direct gap by 0.23 eV, and may move the onsets by as much.", "The remaining notes are on the crystal's structure and ground state.", "At its size, the gap in r²SCAN+rVV10 is typically 20 to 40% too narrow, by our tests, and can be under half the real one."]}, "run_times": {"this_property": ["HSE06 single point with band energies (7 atoms, 75 k-points, bands at 3 k-points): 36 s on 16 vCPUs (Intel Xeon).", "r²SCAN+rVV10 single point with independent-particle optics (7 atoms, 75 k-points, 107 bands, k·p interpolation between the k-points): 49 s on 4 vCPUs (Intel Xeon).", "r²SCAN+rVV10 single point with independent-particle optics (7 atoms, 75 k-points, 1 k-point for the optics, 15 empty bands): 38 s on 4 vCPUs (Intel Xeon).", "Together these used 15 vCPU-minutes."]}}